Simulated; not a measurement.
{"formula": "TiPt3", "space_group": "Pm-3m", "property": "dilute substitutional solute", "of": {"solute": "Al"}, "method": {"name": "r²SCAN supercell, relaxed in a fixed cell and corrected for its strain", "program": "dft", "known_error": "In pure non-magnetic metals, plain r²SCAN missed 22 measured heats of solution by 0.13 eV on average and up to 0.5, 32 changes of volume by 0.6 Å³ and up to 3.8, with transition metals' the worst, and 18 bindings with a vacancy by 0.07 eV and up to 0.2, and all three heats at saturation were 0.3 to 0.7 eV too high; no compound was checked."}, "notes": ["One atom of Al took the place of one of Ti or Pt in a supercell of 48 atoms that repeats every 9.6 Å, and the atoms were relaxed in the fixed cell. Each of two unlike sites was calculated.", "The values leave out spin–orbit coupling."], "values": {"replaces": "Ti", "heat_of_solution_from_its_element_eV": -2.88, "chemical_potential_of_the_replaced_atom_for_that_heat_from_its_element_eV": -3.2, "heat_of_solution_at_saturation_eV": -0.12, "change_of_volume_Å3_per_solute_atom": -1.4, "strongest_binding_with_a_neighbouring_vacancy_that_is_not_rare_at_that_chemical_potential_eV": null}, "structure": {"cell": {"a": 3.921}, "sites": [["Ti", "1a", 0, 0, 0], ["Pt", "3c", 0, 0.5, 0.5]], "relaxed_in": "r²SCAN", "starting_structure": "a measured one from the Crystallography Open Database"}, "ground_state": {"method": "r²SCAN", "program": "dft", "energy_above_hull_meV_per_atom": 0, "magnetic_order": "none"}, "notes_on_the_results": {"notes": ["With a vacancy of Ti at 3.92 Å, a check fails. It seems to shift the Fermi level of so small a supercell, which can make its energy far too high. So any figure below for the binding energy is only as calculated, and doesn't count as a value.", "Its heat of solution on Ti is −2.88 eV, counted from fcc Al (space group Fm-3m), so dissolving it gives off heat. That is for the growth of the host that favours the solute most, with a chemical potential, counted from the element at 0 K, of −3.20 eV for Ti, in equilibrium with solid TiPt₅ from Alexandria. The heat would be −0.60 eV on Pt, in the growth that favours each. So those differences needn't be site preferences. The Al prefers the site of Ti to that of Pt by 2.83 eV where the host is grown poorest in Ti, and the site of Ti to that of Pt by 0.63 eV where it is poorest in Pt. At saturation the heat on Ti is −0.12 eV, with chemical potentials, counted from the elements at 0 K, of −1.73 eV for Al and −2.16 eV for Ti, in equilibrium with solid Ti₂Pt₉Al from Alexandria. That heat depends on how stable solid Ti₂Pt₉Al really is, for which only a predicted structure was used. With little or no cost even then, it may dissolve far beyond the dilute limit, or form a compound that isn't listed.", "With the Al on Ti, relaxing moves the nearest atoms: 12 Pt by 0.01 Å outwards. The Al stays on the site, and as nearest neighbours has 12 Pt at 2.79 Å. By the cell's stress and the host's bulk modulus, each atom of Al would shrink the crystal by 1.4 Å³, or 9% of a mean atom's volume. This state has no moments, and no run started with one on the solute.", "On Pt the Al would change the volume by −0.3 Å³, and has 8 Pt at 2.70 Å and 4 Ti at 2.88 Å.", "Its binding energy with a vacancy of Ti at 3.92 Å is −0.25 eV, so they repel. There the Al, which is on Ti, moves 0.04 Å towards the empty site. With other neighbours it is 0.06 eV for Pt at 2.77 Å. Each is counted from the solute and the vacancy in cells of their own, with every cell corrected for its strain. A lone vacancy takes −0.57 eV on Ti and 1.74 eV on Pt, in the growth for which the heat of solution is given. A kind that takes over 0.3 eV more than the cheapest is rare, and its binding doesn't count.", "No site between the atoms was calculated. Each cell was relaxed again after the Al, or a lone vacancy's neighbour, had been pushed 0.3 Å off its place, so that no symmetry could hold it. That gained no more than 0.02 eV. A lower form may still have been missed. Zero-point motion and the entropy of vibrations are left out."]}, "run_times": {"this_property": ["Choice of a supercell: 4 s on 16 vCPUs (AMD EPYC).", "r²SCAN single point (4 atoms, 2,592 k-points): 34 s on 4 vCPUs (Intel Xeon Platinum 8259CL).", "r²SCAN single point, 2 runs (4 atoms, 2,592 k-points): 26 to 60 s each on 4 vCPUs (Intel Xeon).", "r²SCAN single point, 12 runs: from 36 s (47 atoms, 3×3×3 k-mesh, spin-polarised) to 4.3 min (47 atoms, 6×6×6 k-mesh) on 16 vCPUs (AMD EPYC), summing to 25 min.", "r²SCAN relaxation in a fixed cell, 18 runs (3×3×3 k-mesh): from 19 s (48 atoms, 3 steps) to 82 s (47 atoms, 5 steps) on 16 vCPUs (AMD EPYC), summing to 16 min.", "Together these used 11 vCPU-hours.", "Its runs, timed or not, include those on the perfect crystal, but not any shared ones behind its elements' energies and its competing phases."]}}